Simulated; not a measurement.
{"formula": "Na2V3Br8", "space_group": "R-3m", "property": "magnetic ground state among collinear orders", "method": {"name": "r²SCAN+U+rVV10 (U = 1 eV on V)", "program": "dft", "known_error": "On oxides and halides with a U in our tests, it told rightly whether a magnet has a net moment or is an antiferromagnet in 158 of 184, missed measured ordered moments by 0.3 μB on average, and gave an order to 10 of 11 that really have none. Its competing phases and elements may have used any of our builds. Put on one zero, their energies agreed within 0.13 meV per atom in nine of ten, but about one magnetic run in fifty ended in another state."}, "notes": ["The moments are spins alone, and a site's is that within a sphere whose radius is about 0.4 of its atom's shortest bond.", "In our tests on five chlorides and bromides, the gap in r²SCAN with a U was up to 1.5 eV too narrow."], "caution": "Some of these results are doubtful; see the notes after them.", "values": {"magnetic_order": "antiferromagnetic", "kind_of_order_is_decided_in_this_method": true, "net_moment_μB_per_formula_unit": 0.0, "site_moments_μB": {"V": [2.58, -2.58]}, "list_of_orders": [{"order": "the ground state's order (spins opposed in 2/3 of the V–V pairs at 3.86 Å, 1/3 at 6.68 Å and 1/3 at 7.20 Å)", "energy_meV_per_magnetic_atom": -4.8}, {"order": "spins opposed in 2/3 of the V–V pairs at 3.86 Å, 2/3 at 6.68 Å and 2/3 at 7.20 Å", "energy_meV_per_magnetic_atom": -4.3}, {"order": "spins opposed in 2/3 of the V–V pairs at 3.86 Å, 2/3 at 6.68 Å and 1/3 at 7.20 Å", "energy_meV_per_magnetic_atom": -4.3}, {"order": "parallel spins", "energy_meV_per_magnetic_atom": 0}]}, "structure": {"cell": {"a": 7.667, "c": 20.638}, "sites": [["Na", "6c", 0, 0, 0.3374], ["V", "9d", 0.5, 0, 0.5], ["Br", "6c", 0, 0, 0.0944], ["Br", "18h", 0.1618, 0.8382, 0.2393]], "relaxed_in": "r²SCAN+U+rVV10 (U = 1 eV on V)", "starting_structure": "a calculated one, made by putting other elements into a structure from the Materials Project or the Crystallography Open Database and relaxing it with the learned potential PET-OMat"}, "ground_state": {"method": "r²SCAN+U+rVV10", "program": "dft", "energy_above_hull_meV_per_atom": 31}, "notes_on_the_results": {"notes": ["By their coarse meshes of k-points, the list's energies can be several meV off.", "Spins are opposed in 2/3 of the V–V pairs at 3.83 Å. The spins form (110) layers 1.9 Å apart, two up and two down.", "This is the lowest state found from six collinear starts. The list's distances and energies, per V, are from rougher runs with fewer k-points, on the structure relaxed from parallel spins. With the two compared states relaxed and with the full k-points, this state lies 7.4 meV per V below parallel spins. The list leaves out further states, from 0.0 up.", "In its magnetic order, a distortion strains the crystal by up to 0.2% and shifts atoms by up to 0.02 Å, which is averaged out in the structure that is given."]}}